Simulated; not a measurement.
{"formula": "Ga4Sb3As", "space_group": "P-43m", "property": "doping limits", "method": {"name": "r²SCAN+rVV10 supercells of the charged native defects, at one k-point, corrected for their size, and set against HSE06's band edges", "program": "VASP 6.6.1, with our DFT code for the band edges and the permittivity, and pydefect 0.10.1 for the correction", "known_error": "Where two crystals' limits differed by 0.75 eV or more, the one with the lower value had reached the higher measured carrier density in 26 of 26 p-type pairs, mostly against three oxides, and 36 of 47 n-type ones, and in wide gaps the limits can be too hopeful by 0.7 eV or more."}, "notes": ["A limit is the Fermi level at which the first of these native defects costs nothing, and says nothing of whether a dopant dissolves or is shallow.", "The remaining notes are on the crystal's structure and ground state.", "With spin–orbit coupling a gap in r²SCAN+rVV10 is usually too narrow, so it needn't be nearer the real one than the gap without."], "caution": "The crystal's structure or ground state is in some doubt; see the notes after the results.", "values": {"host_band_gap_eV": 0.47, "p_type_limit_above_valence_band_eV": -0.93, "n_type_limit_below_conduction_band_eV": -0.59, "growth_for_these_limits": "the best for each doping"}, "structure": {"cell": {"a": 5.993}, "sites": [["Ga", "4e", 0.241, 0.241, 0.241], ["Sb", "3c", 0, 0.5, 0.5], ["As", "1a", 0, 0, 0]], "relaxed_in": "r²SCAN+rVV10", "starting_structure": "an ordered model of a disordered alloy, made by putting other elements into a structure from the Materials Project or the Crystallography Open Database and relaxing it with the learned potential PET-OMat"}, "ground_state": {"method": "r²SCAN+rVV10", "program": "our DFT code", "energy_above_hull_meV_per_atom": 24, "magnetic_order": "none"}, "notes_on_the_results": {"notes": ["The limits are from vacancies of Ga, Sb and As; interstitial Ga, Sb and As; the antisites As on Ga, Sb on Ga, Ga on As and Ga on Sb. Net charges are in brackets, with any spin. With its electrons paired, each is taken at its usual charges, or, if it has none, at growing charges of both signs, up to one that is too great for it, and beyond 4 only as far as its ions' full charges lead. Unpaired electrons are tried where one of those states has a level for them. A listed state needn't be the defect's stable one anywhere in the gap, and at a high charge may include carriers that the host traps beside it. The supercell has 48 atoms, and its images lie 10.4 Å apart. There, at one mean-value k-point, away from Γ, VASP relaxed 82 defect structures with PBEsol, and then, with r²SCAN+rVV10, each defect's best at each charge that it held. A relaxation stops, often at its first step in the second functional, once it is predicted to gain under 4 meV more in the first or 8 meV in the second, and that gain is counted. One that runs out of steps may have up to 50 meV left. The size correction (after Kumagai and Oba) uses a static permittivity of 14.5, from our DFT code's perturbation theory with r²SCAN. That functional gives this crystal a direct gap of only 0.37 eV, so the permittivity is a rough one, from a coarse k-mesh that avoids the points of high symmetry.", "Aligned by the mean electrostatic potential, HSE06's valence-band top lies 0.14 eV below r²SCAN+rVV10's, and its conduction-band bottom 0.23 eV above r²SCAN+rVV10's, whose gap is 0.10 eV with the supercell's settings. Spin–orbit coupling is left out, and may narrow that gap by up to a few tenths of an eV. The chemical potentials are bounded by the crystal's competing phases, calculated in our DFT code with r²SCAN+rVV10 at 0 K. Any lower form of its own formula is ignored. These energies put the crystal 24 meV per atom above its competing phases of other formulas, which is within the functional's error, so it is taken as level with them, which narrows the chemical potentials' range or fixes them.", "p-type limit: −0.93 eV, counted from the valence-band top into the gap, and so inside the band. Only with the Fermi level there would Sb on Ga (2+) cost nothing. This is with chemical potentials, counted from the elements at 0 K, of 0.00 eV for Ga, −0.41 eV for Sb and −0.88 eV for As, in equilibrium with elemental Ga, solid GaAs from the Materials Project and solid GaSb from the Materials Project.", "In that growth, with the Fermi level at the valence-band top, the formation energies, in the order in which the donors would pin it, are 1.86 eV for Sb on Ga (2+), 2.90 eV for interstitial Ga (3+), 1.08 eV for interstitial Ga (+), 3.29 eV for the As vacancy (3+), 2.19 eV for interstitial Ga (2+, spin 1/2), 3.40 eV for the Sb vacancy (3+), 3.47 eV for interstitial Sb (3+), 2.37 eV for As on Ga (2+), 3.75 eV for interstitial As (3+), 3.20 eV for the As vacancy (2+, spin 1/2), 3.24 eV for the Sb vacancy (2+, spin 1/2), 3.56 eV for interstitial As (2+, spin 1/2), 3.76 eV for interstitial Sb (2+, spin 1/2), 2.04 eV for Sb on Ga (+, spin 1/2), 2.32 eV for As on Ga (+, spin 1/2), 2.67 eV for the Sb vacancy (+), 2.69 eV for the As vacancy (+), 3.16 eV for interstitial As (+) and 3.57 eV for interstitial Sb (+). Where a defect costs more at a greater charge, by these energies it never takes that charge with the Fermi level in the gap. Sb on Ga (2+) has 1 As at 2.68 Å and 3 Sb at 2.81 Å, where Ga had 1 As at 2.50 Å and 3 Sb at 2.63 Å.", "n-type limit: −0.59 eV, counted from the conduction-band bottom into the gap, and so inside the band. Only with the Fermi level there would Ga on As (2−) cost nothing. This is with chemical potentials, counted from the elements at 0 K, of −0.41 eV for Ga, 0.00 eV for Sb and −0.47 eV for As, in equilibrium with elemental Sb, solid GaAs from the Materials Project and solid GaSb from the Materials Project.", "In that growth, with the Fermi level at the conduction-band bottom, the formation energies, in the order in which the acceptors would pin it, are 1.18 eV for Ga on As (2−), 1.79 eV for the Ga vacancy (3−), 1.44 eV for Ga on Sb (2−), 1.74 eV for the Ga vacancy (2−, spin 1/2), 4.16 eV for the As vacancy (4−, spin 1/2), 4.56 eV for the Sb vacancy (4−, spin 1/2), 3.46 eV for the As vacancy (3−), 3.54 eV for the Sb vacancy (3−), 1.65 eV for Ga on Sb (−, spin 1/2), 3.30 eV for the Sb vacancy (2−, spin 1/2), 3.32 eV for the As vacancy (2−, spin 1/2), 1.72 eV for Ga on As (−, spin 1/2), 6.88 eV for interstitial As (3−), 2.69 eV for interstitial As (−), 2.91 eV for the Sb vacancy (−), 3.05 eV for the As vacancy (−) and 3.09 eV for interstitial Sb (−). Where a defect costs more at a greater charge, by these energies it never takes that charge with the Fermi level in the gap. Ga on As (2−) has 4 Ga at 2.43 Å, where As had 4 Ga at 2.50 Å.", "Interstitial As (2−), interstitial Sb (3−) and interstitial Sb (2−) are left out, since each doesn't hold that charge here, and gives electrons to the conduction band or to distant atoms. Whether a defect holds a charge was tested only in PBEsol or r²SCAN, so a state that is left out might be held with the Fermi level between r²SCAN's band edge and HSE06's. The n-type limit lies beyond r²SCAN's own band edge, so such a state could pin the Fermi level sooner. A hole or an electron in a wide orbital that is made of a band's own states is taken to move with that band's edge from r²SCAN to HSE06. The formation energies above include that change, which is 0.23 eV for the Sb vacancy (4−, spin 1/2), 0.46 eV for interstitial As (3−) and 0.14 eV for Ga on As (−, spin 1/2). Far inside a band, a charge state that wasn't calculated can form first. So may one that the defect doesn't hold at the band's edge. Such a limit can therefore be too hopeful, by up to about 1 eV.", "The remaining notes are on the crystal's structure and ground state.", "In r²SCAN+rVV10, a gap as narrow as this crystal's is often half the real one, or less."]}, "run_times": {"this_property": ["Our DFT code, r²SCAN single point, 2 runs (8 atoms): 6 s (54 k-points) and 9 s (256 k-points) on 4 vCPUs (AMD EPYC).", "Our DFT code, r²SCAN single point with band energies, 4 runs (8 atoms): from 7 s (108 k-points, bands at 3 k-points) to 15 s (108 k-points, bands at 51 k-points) on 4 vCPUs (AMD EPYC), summing to 39 s.", "Our DFT code, HSE06 single point with band energies, 2 runs (8 atoms, 5×5×5 k-mesh): 58 s (bands at 3 k-points) and 59 s (bands at 1 k-point) on 16 vCPUs (AMD EPYC).", "Our DFT code, r²SCAN DFPT permittivity and Born charges with their ground state (8 atoms, 54 k-points): 1.9 min on 4 vCPUs (AMD EPYC).", "Our DFT code, r²SCAN DFPT Γ-point phonons with their ground state (8 atoms, 54 k-points): 10 min on 4 vCPUs (AMD EPYC).", "pydefect, finite-size charge corrections, 120 runs: 2 to 3 s each on 4 vCPUs, summing to 4.2 min.", "Its runs, timed or not, include those on the perfect crystal, and any on an element, but not those behind its hull of competing phases."]}}